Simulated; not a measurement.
{"formula": "InGa7As8", "space_group": "F-43m", "property": "quasiparticle band gap", "method": {"name": "G₀W₀ from r²SCAN, without phonons or spin–orbit coupling, but for the values that name the coupling", "program": "dft", "known_error": "In our tests on 16 semiconductors with heavy atoms, none an oxide, G₀W₀ from r²SCAN missed the measured band gap by 0.2 eV on average without spin–orbit coupling, and by 0.13 with it."}, "notes": ["Whether the gap is direct is left open, since the calculated cell is nearly 8 copies of a smaller one, whose bands it folds together.", "For the gap with spin–orbit coupling, each band edge is moved as the coupling moves it in r²SCAN.", "The DFT code gives the quasiparticle levels, and our own scripts extrapolate them in plane waves and k-points and interpolate them onto a denser mesh of k-points."], "values": {"band_gap_eV": 1.1, "gap_type": null, "least_direct_gap_eV": null, "numerical_error_eV": 0.06, "quasiparticle_weight_at_valence_top": 0.77, "quasiparticle_weight_at_conduction_bottom": 0.78, "gap_between_the_same_states_in_r²SCAN_eV": 0.68, "gap_between_the_same_states_with_bare_exchange_eV": 5.6, "band_gap_with_spin_orbit_eV": 1.0}, "structure": {"cell": {"a": 11.448}, "sites": [["In", "4a", 0, 0, 0], ["Ga", "4b", 0.5, 0.5, 0.5], ["Ga", "24g", 0.0001, 0.25, 0.25], ["As", "16e", 0.1298, 0.1298, 0.1298], ["As", "16e", 0.625, 0.625, 0.625]], "relaxed_in": "r²SCAN", "starting_structure": "an ordered model of a disordered alloy, made by putting other elements into a structure from the Materials Project or the Crystallography Open Database and relaxing it with the learned potential PET-OMat"}, "ground_state": {"method": "r²SCAN", "program": "dft", "energy_above_hull_meV_per_atom": 14, "band_gap_eV": 0.68, "magnetic_order": "none"}, "notes_on_the_results": {"notes": ["On 64 k-points, with the screening and the empty bands cut off at 100 eV, G₀W₀'s gap is an unconverged 1.21 eV. Extrapolating the mesh, from 27 and 64 points, changes that by +0.03 eV. Extrapolating the basis, by runs with harder PAW files and cutoffs of up to 260 eV on a coarser mesh, and by a remainder that is fitted to higher cutoffs in small cells, changes it by −0.13 eV. The numerical error is about ±0.06 eV, mostly from the basis."]}, "run_times": {"this_property": ["G₀W₀@r²SCAN quasiparticle energies with their ground state, 4 runs (16 atoms): from 11 s (1 k-point, 964 bands, 100 eV screening cutoff) to 62 s (16 k-points, 964 bands, 100 eV screening cutoff) on 4 vCPUs (AMD EPYC), summing to 2.5 min.", "G₀W₀@r²SCAN quasiparticle energies with their ground state, 2 runs (16 atoms): 38 s (3×3×3 k-mesh, 964 bands, 100 eV screening cutoff) and 46 s (1 k-point, 3,715 bands, 260 eV screening cutoff) on 16 vCPUs (AMD EPYC).", "G₀W₀@r²SCAN quasiparticle energies with their ground state (16 atoms, 4×4×4 k-mesh, 964 bands, 100 eV screening cutoff): 2.0 min on 60 vCPUs (Intel Xeon).", "r²SCAN single point with band energies, 2 runs (16 atoms, 4×4×4 k-mesh): 15 s (bands at 4 k-points) and 18 s (bands at 3 k-points) on 4 vCPUs (AMD EPYC).", "r²SCAN+SOC single point with band energies (16 atoms, 4×4×4 k-mesh, with a search for the band edges over many further k-points): 20 s on 16 vCPUs (AMD EPYC).", "Together these used 2.6 vCPU-hours."]}}